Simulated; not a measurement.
{"formula": "CuSeO4", "space_group": "P-1", "property": "refractive index and optical absorption", "method": {"name": "r²SCAN by independent particles, moved to HSE06's gap, without excitons, local fields, phonons or spin–orbit coupling", "program": "dft", "known_error": "We have no test on magnets, and in our tests on 54 other crystals with direct gaps over 1.2 eV, it missed the refractive index measured below the gap by 3% on average."}, "notes": ["The onsets share the error of HSE06's gap. In our tests on nine magnetic oxides of copper, HSE06's gap was always wider than the measured one, by 1.4 eV on average.", "The remaining notes are on the crystal's structure and ground state.", "r²SCAN binds monovalent Cu in oxides too weakly against divalent Cu and the metal, by about 0.1 eV for each Cu atom in our test against measurement. So it makes Cu₂O unstable against CuO and Cu, though the real one is stable.", "r²SCAN can choose the wrong magnetic order, or give one to a crystal that really has none."], "caution": "Some of these results are doubtful; see the notes after them.", "values": {"refractive_index_at_long_wavelengths": 1.79, "electronic_permittivity": 3.2, "refractive_index_at_589_nm": 1.82, "refractive_index_at_589_nm_by_polarisation": {"at 29° from c": 1.77, "at 44° from a": 1.78, "at 39° from b": 1.92}, "birefringence_at_long_wavelengths": 0.122, "birefringence_at_589_nm": 0.146, "abbe_number": 29, "onset_of_direct_absorption_at_1_per_μm_eV": 4.13, "onset_above_band_gap_eV": 0.06, "onset_of_direct_absorption_at_10_per_μm_eV": 4.19, "direct_absorption_at_589_nm_per_μm": 0, "efficiency_of_an_ideal_solar_cell_0.5_μm_thick_by_direct_absorption_percent": 0.0}, "structure": {"cell": {"a": 4.811, "b": 5.054, "c": 7.411, "alpha": 70.84, "beta": 85.52, "gamma": 76.93}, "sites": [["Cu", "1a", 0, 0, 0], ["Cu", "1f", 0.5, 0, 0.5], ["Se", "2i", 0.0779, 0.6103, 0.7302], ["O", "2i", 0.1706, 0.2562, 0.7852], ["O", "2i", 0.1859, 0.6977, 0.9051], ["O", "2i", 0.2422, 0.7456, 0.5282], ["O", "2i", 0.2711, 0.2866, 0.295]], "relaxed_in": "r²SCAN", "starting_structure": "a calculated one from the Alexandria database"}, "ground_state": {"method": "r²SCAN", "program": "dft", "energy_above_hull_meV_per_atom": 21, "magnetic_order": "antiferromagnetic"}, "notes_on_the_results": {"notes": ["Every transition is moved up by 2.33 eV, which makes the least direct gap 4.13 eV, as in HSE06. The band gap in HSE06 is 4.07 eV, and without phonons nothing is absorbed between the two.", "The transition across r²SCAN's least direct gap is forbidden or nearly so: its Kane energy 2|p|²/m is under 0.01 eV. No transition at that point up to 3.0 eV higher has a mean Kane energy of 1 eV. But absorption is strong just above that gap, so the transition across the least direct gap doesn't describe the edge.", "The polarisations' onsets lie close together: their spread, from where one reaches 1 per μm to where all do, is 0.06 eV.", "Up to 11 eV, the mean ε₂, smoothed by 0.1 eV, has peaks of 1.3 at 4.3 eV, 1.7 at 5.8 eV, 2.1 at 7.8 eV and 3.6 at 10.7 eV.", "The shift exceeds the gap that it corrects, so the strength of the absorption near the edge is uncertain. Where that absorption is strong, the index is uncertain too, even at long wavelengths. In a magnet one shift for all transitions is crude, and those within an ion's own shell, which colour many such crystals, are missing. Local fields, which are strong in a molecule or a molecular ion, would lower the index most along its bonds, and can halve the birefringence.", "The remaining notes are on the crystal's structure and ground state.", "The crystal lies 21 meV per atom above another structure of this formula, one from the Materials Project in space group Pnma.", "Without a U, the gap in r²SCAN of a compound with moments on an open d shell can be several times too narrow."]}, "run_times": {"this_property": ["HSE06 single point with band energies (24 atoms, 30 k-points, bands at 7 k-points, spin-polarised): 73 s on 16 vCPUs (AMD EPYC).", "r²SCAN single point with independent-particle optics (24 atoms, 135 k-points, 190 bands, k·p interpolation between the k-points, spin-polarised): 2.9 min on 16 vCPUs (Intel Xeon).", "r²SCAN single point with independent-particle optics (24 atoms, 135 k-points, 1 k-point for the optics, 35 empty bands, spin-polarised): 1.7 min on 16 vCPUs (AMD EPYC).", "Together these used 93 vCPU-minutes."]}}